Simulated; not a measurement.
{"formula": "NbV2Ga", "space_group": "P4/mmm", "property": "plasma frequency and Fermi velocity", "method": {"name": "r²SCAN", "program": "The DFT code and BoltzTraP2 26.3.1", "known_error": "In our tests on 28 metals, its plasma frequencies missed the measured ones by 13% in the median and were mostly too high, most of all in the magnets Fe and FeSn, at 1.7 and 2.6 times the measured."}, "notes": ["BoltzTraP2 interpolated the bands from 168 irreducible k-points. The sums over the Fermi surface are at 300 K, without spin–orbit coupling. The plasma frequency is Drude's, unscreened. All electrons are taken to have one mean free path λ, which isn't calculated. Correlations that make electrons heavier are left out.", "These are the figures of the magnetic order that is given, and can change much with that order.", "The remaining notes are on the crystal's structure and ground state.", "r²SCAN can give a metal moments that are too large, or that the real one lacks, and can choose the wrong order.", "r²SCAN's large moments on V made several metals' volumes over 5% too large in our tests."], "structure": {"cell": {"a": 4.257, "c": 3.351}, "sites": [["Nb", "1a", 0, 0, 0], ["V", "2e", 0, 0.5, 0.5], ["Ga", "1c", 0.5, 0.5, 0]], "relaxed_in": "r²SCAN", "starting_structure": "a calculated one from the Alexandria database"}, "values": {"plasma_frequency_eV": 2.69, "rms_fermi_velocity_1e5_m_per_s": 4.01, "resistivity_times_mean_free_path_1e-16_ohm_m2": 28.2, "lowest_plasma_frequency_eV": 2.39, "highest_plasma_frequency_eV": 3.21, "resistivity_times_mean_free_path_along_best_axis_1e-16_ohm_m2": 20.0, "resistivity_times_mean_free_path_along_worst_axis_1e-16_ohm_m2": 35.6}, "ground_state": {"method": "r²SCAN", "program": "dft", "energy_above_hull_meV_per_atom": 30, "magnetic_order": "antiferromagnetic"}, "notes_on_the_results": {"notes": ["The plasma frequency is 2.39 eV in the ab plane and 3.21 along c, with a root mean square of 2.69. On their own k-mesh, these sums have 0.26 states per eV and atom at the Fermi level.", "The resistivity times λ is 35.6 × 10⁻¹⁶ Ω m² in the ab plane and 20.0 along c, with a harmonic mean of 28.2."]}, "run_times": {"this_property": ["r²SCAN single point with band energies, 3 runs (8 atoms, 720 k-points, spin-polarised): from 10 s (bands at 168 k-points) to 15 s (bands at 320 k-points) on 16 vCPUs (AMD EPYC), summing to 36 s.", "BoltzTraP2, band interpolation and Boltzmann transport, 2 runs (8 atoms, 10 bands): 5 s (75 irreducible k-points) and 5 s (168 irreducible k-points) on 4 vCPUs (AMD EPYC).", "Together these used 10 vCPU-minutes."]}}